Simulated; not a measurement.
{"formula": "Tl2Cu(SeO3)2", "space_group": "C2/m", "property": "Bader charges", "method": {"name": "r²SCAN+U+rVV10 (U = 3 eV on Cu), with Bader's analysis of the density", "program": "our DFT code", "known_error": "In our tests on over 100 crystals, our DFT code's and VASP's mean charges of an element differed by 0.01 e in the median, and by about 0.3 e at most, in perchlorates, where our DFT code's match a calculation with all the electrons."}, "notes": ["A Bader charge is not an oxidation state: in a salt it's usually smaller, and in an alloy it also counts how the atoms share the space.", "Our own script averages the atoms' charges, and gives any maximum of the density on a bond between two like atoms of a non-metal or metalloid to those atoms.", "The values leave out spin–orbit coupling.", "The remaining notes are on the crystal's structure and ground state.", "In our tests on ten oxides and oxychlorides of divalent Cu, the gap in r²SCAN with a U missed measured ones by 0.4 eV on average, and was from 1.0 too narrow to 0.4 too wide.", "r²SCAN+U+rVV10 can choose the wrong magnetic order, or give one to a crystal that really has none.", "Where Cu is beyond divalent, the gap and the moments can be false: r²SCAN with a U gave both to LaCuO₃, whose films are paramagnetic metals (Wang et al., arXiv:2504.07369, 2025)."], "structure": {"cell": {"a": 11.952, "b": 5.253, "c": 7.609, "beta": 128.05}, "sites": [["Tl", "4i", 0.1861, 0, 0.7404], ["Cu", "2a", 0, 0, 0], ["Se", "4i", 0.4429, 0, 0.6818], ["O", "4i", 0.378, 0, 0.1481], ["O", "8j", 0.1063, 0.2492, 0.2354]], "relaxed_in": "r²SCAN+U+rVV10 (U = 3 eV on Cu)", "starting_structure": "a calculated one from the Alexandria database"}, "values": {"mean_charges_e": {"Tl": 0.77, "Cu": 1.22, "Se": 2.02, "O": -1.13}, "mean_basin_volumes_Å3": {"Tl": 28.0, "Cu": 12.8, "Se": 15.4, "O": 14.7}}, "ground_state": {"method": "r²SCAN+U+rVV10", "program": "our DFT code", "energy_above_hull_meV_per_atom": 39, "magnetic_order": "antiferromagnetic"}, "run_times": {"this_property": ["Our DFT code, r²SCAN+U+rVV10 single point with Bader charges (22 atoms, 120 k-points, spin-polarised): 63 s on 16 vCPUs (Intel Xeon)."]}}